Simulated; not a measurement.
{"material": "amorphous As₄₅Se₅₅", "family": "selector and phase-change alloys", "design": {"base": "Se", "second": "As", "second_percent": 45, "third": null, "third_percent": 0, "fourth": null, "fourth_percent": 0}, "nominal_atomic_percent": {"As": 45.0, "Se": 55.0}, "method": "One cell of this glass, which learned potentials quenched from the melt and DFT then relaxed. One cell's values scatter about the glass's. The melts were cooled under a load, which was chosen to bring six trial glasses near their measured densities. So fast a quench leaves more disorder than a real glass has, and the composition may really crystallise or unmix. VASP then calculated the cells in r²SCAN+rVV10 at one k-point, without spin. A cell counts as relaxed if no force is over 0.15 eV/Å. A learned potential proposes how the ions follow a strain or a field, and directions in which it slides are pinned. That can leave one cell's modulus a fifth too high. The moduli are Voigt's averages, an upper bound. Neighbours are counted within 0.4 Å of the sum of their covalent radii but not across four-membered rings, and their means are over the atoms. The mean bond length averages each kind of bond's median. The formation energy is from the elements' crystals and molecules, whose runs had their own cutoff and k-meshes, with no correction. The electrons' responses are plain r²SCAN's. The spectrum is of independent electrons on a finer mesh, with the empty bands raised by HSE06's shift. Tauc's line is fitted where α is 100,000 to 400,000 per cm. The index is at 1550 nm, from that spectrum alone. The index leaves out the defects' absorption, below the Tauc gap or under 0.25 eV in r²SCAN. A nearly gapless cell's index can be a fifth from the others'.", "check_against_measurements": {"summary": "Against measurements on chalcogenide films and glasses, this method's mean error, and its root-mean-square error in a change, were: density 3% low and 4% (32 cases, and 1 with no value); Young's modulus 14% low and 20% (32 cases); index 7% high and 11% (18 cases); dielectric constant κ 4% high and 24% (8 cases, and 2 with no value); Tauc gap 22% low and 29% (27 cases). Over amorphous materials of all sorts, they were 1% high and 2% for 50 bond lengths, and 1% high and 13% for 53 coordination numbers. Between like materials the Tauc gap did no better than predicting no change. There were too few cases to judge dielectric constant κ. No formation energy or thermal conductivity was compared.", "properties": {"density": {"bar": "met", "least_change_taken_as_resolved": "10%"}, "Young's modulus": {"bar": "missed, with an error in a change of 20%, against a bar of 13% and 44% for predicting no change", "least_change_taken_as_resolved": "22%"}, "refractive index": {"bar": "missed, with an error in a change of 11%, against a bar of 3.5% and 22% for predicting no change", "least_change_taken_as_resolved": "13%"}, "mean bond length": {"bar": "missed, with an error in a change of 2.7% among films, against a bar of 2% and 22% for predicting no change", "least_change_taken_as_resolved": "4%"}, "mean coordination number": {"bar": "missed, with an error in a change of 13% (15% among films), against a bar of 10% and 69% for predicting no change", "least_change_taken_as_resolved": "17%"}}, "failed": {"Tauc gap, between like materials": "an error in a change of 29%, against a bar of 9% and 24% for predicting no change"}}, "atoms_in_the_cell": {"As": 44, "Se": 54}, "density_g_per_cm3": 4.424, "youngs_modulus_gpa": 15.882, "mean_coordination": 2.429, "mean_bond_length_angstrom": 2.438, "formation_energy_ev_per_atom": -0.019, "static_dielectric_constant": 13.643, "refractive_index": 2.97, "tauc_gap_ev": 1.52, "bulk_modulus_gpa": 13.701, "shear_modulus_gpa": 6.077, "electronic_dielectric_constant": 8.367, "hse06_gap_between_levels_at_gamma_ev": 1.414, "failures": [], "structure_from_the_learned_potential": {"cubic_cell_side_angstrom": 14.211, "positions_angstrom": {"As": [[5.85, 1.036, 11.872], [10.602, 1.183, 11.37], [14.041, 8.802, 10.306], [8.795, 2.8, 12.27], [10.976, 8.262, 0.051], [0.012, 1.85, 11.754], [6.41, 11.503, 5.365], [1.429, 2.273, 4.382], [3.086, 7.672, 12.951], [7.398, 1.447, 13.795], [3.058, 3.315, 1.416], [3.418, 12.115, 7.293], [10.561, 9.521, 10.918], [2.923, 2.954, 13.084], [5.611, 12.753, 2.033], [0.217, 12.808, 13.882], [4.384, 4.558, 9.935], [11.786, 11.444, 4.846], [9.832, 11.331, 8.151], [6.326, 3.521, 0.469], [10.962, 2.811, 7.883], [1.197, 11.936, 4.09], [5.488, 6.779, 5.409], [8.935, 5.842, 8.199], [11.386, 7.483, 3.533], [9.535, 12.423, 4.155], [11.185, 6.768, 11.187], [9.69, 11.825, 1.748], [8.223, 4.531, 1.718], [12.676, 4.165, 4.59], [9.594, 2.559, 5.783], [0.709, 8.476, 3.403], [2.378, 3.678, 7.635], [2.577, 13.824, 13.975], [14.113, 4.001, 8.033], [3.11, 0.379, 4.732], [6.514, 12.058, 9.454], [13.787, 11.879, 8.094], [9.299, 1.254, 2.466], [3.894, 7.974, 2.296], [0.665, 12.241, 11.472], [7.926, 8.738, 7.276], [5.111, 3.349, 4.436], [3.641, 10.472, 10.958]], "Se": [[5.423, 6.171, 3.037], [5.794, 4.605, 6.431], [7.814, 7.334, 5.297], [1.804, 6.93, 1.688], [4.203, 4.88, 12.367], [5.57, 9.846, 6.845], [0.992, 2.206, 2.019], [9.978, 11.874, 10.444], [13.169, 12.884, 3.6], [7.084, 2.645, 10.561], [4.313, 8.126, 10.892], [8.046, 12.858, 7.702], [12.796, 5.69, 2.718], [9.577, 7.684, 1.942], [0.74, 3.876, 12.831], [10.411, 7.601, 7.759], [10.389, 4.741, 5.167], [4.842, 11.038, 3.571], [13.346, 0.683, 13.697], [0.715, 10.369, 5.73], [4.972, 8.109, 0.145], [11.658, 12.792, 6.997], [2.684, 5.834, 8.696], [7.028, 7.217, 8.91], [2.646, 13.677, 11.558], [9.677, 5.1, 10.409], [10.938, 1.236, 4.298], [12.755, 9.691, 8.443], [13.283, 13.348, 10.082], [12.689, 9.768, 12.083], [13.968, 5.527, 6.138], [1.567, 10.373, 2.23], [4.514, 1.556, 2.006], [10.489, 13.971, 1.029], [1.907, 14.019, 6.887], [12.175, 3.004, 11.252], [4.909, 1.448, 5.869], [13.123, 1.983, 7.144], [4.779, 13.528, 8.708], [13.393, 6.479, 10.234], [8.437, 10.346, 4.612], [2.268, 10.593, 8.879], [7.46, 11.604, 0.878], [2.81, 4.206, 4.454], [3.138, 2.533, 9.67], [7.107, 13.216, 11.509], [9.97, 0.983, 9.054], [11.408, 6.001, 13.423], [9.175, 9.152, 12.898], [10.115, 3.088, 1.154], [12.795, 9.15, 2.502], [2.044, 9.926, 12.672], [7.67, 5.367, 13.796], [4.117, 11.99, 0.271]]}}, "structure_relaxed_by_dft": {"cubic_cell_side_angstrom": 14.158, "positions_angstrom": {"As": [[5.862, 0.857, 11.723], [10.377, 1.273, 11.44], [14.097, 8.39, 10.452], [8.585, 2.892, 12.284], [10.751, 8.122, 14.101], [14.076, 1.806, 11.412], [6.536, 11.499, 5.157], [1.587, 1.762, 5.02], [3.241, 7.815, 12.922], [7.344, 1.258, 13.703], [2.503, 2.642, 1.906], [3.456, 12.085, 7.307], [10.702, 9.527, 10.826], [2.064, 3.943, 12.589], [6.044, 12.708, 1.754], [0.574, 13.14, 13.98], [4.395, 4.916, 9.717], [11.717, 11.341, 4.87], [10.077, 11.211, 8.062], [6.019, 3.133, 0.59], [10.894, 2.75, 7.893], [1.19, 11.979, 4.358], [5.403, 6.773, 5.316], [8.71, 5.714, 7.994], [11.316, 7.527, 3.42], [9.585, 12.313, 3.98], [10.73, 6.672, 10.996], [9.965, 11.723, 1.593], [7.854, 4.266, 1.853], [12.621, 4.171, 4.605], [9.535, 2.533, 5.762], [0.61, 8.387, 3.271], [2.204, 3.916, 7.478], [2.963, 13.983, 13.716], [13.938, 3.951, 8.062], [3.493, 0.155, 4.644], [6.728, 11.885, 9.306], [0.113, 11.357, 8.045], [9.321, 1.147, 2.445], [3.911, 8.005, 2.401], [0.609, 12.497, 11.504], [7.884, 8.684, 7.06], [5.179, 3.243, 4.537], [3.728, 10.676, 11.051]], "Se": [[5.181, 5.983, 3.022], [5.575, 4.61, 6.425], [7.735, 7.233, 5.071], [1.803, 7.1, 1.551], [4.135, 5.184, 12.145], [5.589, 9.866, 6.631], [0.574, 1.514, 2.796], [10.328, 11.884, 10.351], [13.166, 12.852, 3.727], [6.886, 2.696, 10.524], [4.647, 8.42, 11.041], [8.22, 12.664, 7.55], [12.781, 5.704, 2.743], [9.429, 7.576, 1.911], [0.475, 5.444, 12.844], [10.277, 7.417, 7.779], [10.295, 4.703, 5.054], [5.037, 11.107, 3.282], [13.826, 1.168, 13.777], [0.602, 10.256, 5.936], [5.016, 8.357, 0.301], [11.725, 12.644, 6.957], [2.554, 6.067, 8.552], [6.786, 7.17, 8.583], [2.654, 13.829, 11.314], [9.286, 4.941, 10.238], [10.932, 1.226, 4.303], [13.088, 9.183, 8.421], [13.209, 13.953, 10.469], [12.781, 9.553, 12.121], [13.774, 5.58, 6.227], [1.676, 10.426, 2.542], [4.19, 0.987, 2.449], [10.662, 13.937, 0.997], [1.772, 13.745, 7.387], [12.004, 3.044, 11.281], [5.045, 1.392, 6.02], [13.047, 1.926, 7.096], [4.951, 13.362, 8.7], [13.06, 6.188, 10.32], [8.48, 10.23, 4.397], [2.456, 10.348, 8.861], [7.758, 11.372, 0.682], [2.692, 3.788, 4.119], [3.35, 2.781, 9.315], [7.386, 13.183, 11.295], [9.851, 0.955, 9.081], [10.815, 5.856, 13.257], [9.127, 9.222, 12.668], [9.878, 3.081, 1.12], [12.727, 9.125, 2.249], [2.112, 10.128, 12.699], [7.022, 5.163, 13.983], [4.366, 12.016, 0.086]]}}, "run_times": ["melt and quench on a learned NEP in LAMMPS, and an anneal on PET-MAD-S 1.6, 6 runs (98 to 102 atoms): 1,092 to 1,535 s each on 4 vCPUs (AMD EPYC).", "r²SCAN+rVV10 relaxation in VASP, 6 runs (98 to 102 atoms): 554 to 2,174 s each on 16 vCPUs (AMD EPYC, Intel Xeon).", "r²SCAN response to a field in VASP, 4 runs (98 to 102 atoms): 1,520 to 2,463 s each on 16 vCPUs (AMD EPYC).", "r²SCAN+rVV10 force constants in VASP, 4 runs (98 to 102 atoms): 531 to 682 s each on 16 vCPUs (AMD EPYC).", "r²SCAN+rVV10 elastic constants in VASP, 6 runs (98 to 102 atoms): 700 to 1,324 s each on 16 vCPUs (AMD EPYC, Intel Xeon).", "HSE06 levels in VASP, 4 runs (98 to 102 atoms): 207 to 293 s each on 16 vCPUs (AMD EPYC, Intel Xeon).", "r²SCAN optical spectrum in VASP, 4 runs (98 to 102 atoms): 321 to 637 s each on 16 vCPUs (AMD EPYC)."]}